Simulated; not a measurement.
{"formula": "RbMgPuCl6", "space_group": "P-31c", "property": "band gap", "method": {"name": "HSE06, without phonons or spin–orbit coupling", "program": "dft", "known_error": "We have no test on such magnets, and in our tests on four magnetic dioxides of actinides HSE06 missed the measured gap by 0.3 eV on average."}, "notes": ["The least direct gap is taken within one spin.", "Spin–orbit coupling, which is left out, splits a partly filled f shell, and may change this gap markedly.", "The remaining notes are on the crystal's structure and ground state.", "A partly filled 5f shell has several states in r²SCAN, and a calculation can end in one that is up to 0.1 eV per atom above the lowest, with another gap and another ranking of the magnetic orders.", "r²SCAN puts the filled 5f levels of plutonium too high and the empty ones too low, so the real gap may be much wider than r²SCAN's, as it was by 1.5 to 2 eV in our tests of three dioxides.", "r²SCAN+rVV10 can choose the wrong magnetic order, or give one to a crystal that really has none."], "caution": "The crystal's structure or ground state is in some doubt; see the notes after the results.", "values": {"band_gap_eV": 3.62, "gap_type": "indirect", "valence_top_at": "Γ", "conduction_bottom_at": "M", "least_direct_gap_eV": 3.67, "least_direct_gap_at": "M", "band_gap_with_spin_orbit_eV": null}, "structure": {"cell": {"a": 6.862, "c": 13.774}, "sites": [["Rb", "2b", 0, 0, 0], ["Mg", "2c", "1/3", "2/3", 0.25], ["Pu", "2d", "2/3", "1/3", 0.25], ["Cl", "12i", 0.0238, 0.3839, 0.1435]], "relaxed_in": "r²SCAN+rVV10", "starting_structure": "a calculated one from the Alexandria database"}, "ground_state": {"method": "r²SCAN+rVV10", "program": "dft", "energy_above_hull_meV_per_atom": 52, "band_gap_eV": 1.1, "band_gap_with_spin_orbit_eV": 0.96, "magnetic_order": "ferromagnetic", "kind_of_order_is_decided_in_this_method": false}, "notes_on_the_results": {"notes": ["Both edges belong to the majority spin.", "HSE06 with spin–orbit coupling isn't set up here for magnets. The change that the coupling makes in r²SCAN+rVV10 would leave a gap of 3.48 eV, but what it does to this partly filled shell there needn't hold in HSE06.", "The remaining notes are on the crystal's structure and ground state.", "The ground state's moments on plutonium are the spins alone, without the orbital moments that spin–orbit coupling brings. The real moments on plutonium, and their order, may be quite different, or they may vanish.", "The magnetic order is undecided, since the lowest states are too close to rank with confidence.", "A distortion to a lower symmetry shifts atoms by up to 0.02 Å, which is averaged out in the structure that is given."]}, "run_times": {"this_property": ["HSE06 single point with band energies, 2 runs (18 atoms, 18 k-points, bands at 4 k-points, spin-polarised): 6.2 to 8.2 min each on 32 vCPUs (Intel Xeon).", "PBEsol+U single point, 2 runs (18 atoms, 9 k-points, spin-polarised): 28 to 36 s each on 4 vCPUs (Intel Xeon).", "PBEsol+U search for the lowest filling of the orbitals (18 atoms, 9 k-points, spin-polarised, light settings): 3.7 min on 4 vCPUs (Intel Xeon).", "Together these used 8.0 vCPU-hours."]}}